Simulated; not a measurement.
{"formula": "SrMg9Cu3", "space_group": "C2/m", "property": "relaxed structure and formation energy", "method": {"name": "r²SCAN", "program": "dft", "known_error": "On alloys and other crystals with few anions or none in our tests, it missed measured formation enthalpies by 0.05 eV per atom and volumes by 1.5% on average. Its competing phases and elements may have used any of our builds. Put on one zero, their energies agreed within 0.13 meV per atom in nine of ten, but about one magnetic run in fifty ended in another state."}, "notes": ["A learned potential took the relaxation's first steps, and DFT finished it. No distortion of lower symmetry was looked for, except any that an order of spins or orbitals brings, so the crystal may be unstable against one.", "The hull is built from a list of measured and predicted phases of these elements, in the same method. Most of those were relaxed by a learned potential and then loosely by DFT, which in a few left the potential's cell as it was.", "In our tests the cohesive energies of 22 transition metals missed by 0.4 eV per atom on average, and a compound carries its elements' errors in proportion.", "The states at the Fermi level are averaged over about 0.1 eV.", "A label such as Mg1 counts that element's sites, in the structure's order.", "The formation energy is relative to fcc Sr (ferromagnetic in r²SCAN, unlike the real metal; the moments lower that metal by about 8 meV per Sr atom), hcp Mg and fcc Cu.", "Our list of phases has no other structure of this formula, so none was compared."], "structure": {"cell": {"a": 5.486, "b": 14.381, "c": 7.172, "beta": 108.16}, "sites": [["Sr", "2a", 0, 0, 0], ["Mg", "2c", 0, 0, 0.5], ["Mg", "8j", 0.0859, 0.3864, 0.22], ["Mg", "8j", 0.1426, 0.1827, 0.3314], ["Cu", "2d", 0, 0.5, 0.5], ["Cu", "4e", 0.25, 0.25, 0]], "relaxed_in": "r²SCAN", "before_relaxation": {"source": "a calculated one from the Alexandria database", "space_group": "C2/m", "cell": {"a": 5.485, "b": 14.289, "c": 7.395, "beta": 110.14}, "sites": [["Sr", "2a", 0, 0, 0], ["Mg", "2c", 0, 0, 0.5], ["Mg", "8j", 0.0914, 0.3869, 0.2153], ["Mg", "8j", 0.1581, 0.1805, 0.3338], ["Cu", "2d", 0, 0.5, 0.5], ["Cu", "4e", 0.25, 0.25, 0]]}}, "values": {"formation_energy_eV_per_atom": -0.036, "energy_above_hull_meV_per_atom": 58, "cohesive_energy_eV_per_atom": 2.26, "band_gap_eV": 0.0, "states_at_fermi_level_per_eV_per_atom": 0.45, "unenhanced_sommerfeld_coefficient_mJ_per_K2_per_mol_of_atoms": 1.06, "density_g_per_cm3": 3.07, "volume_Å3_per_atom": 20.68, "magnetic_order": "none", "dimensions_of_bonding": 3, "is_polar": false, "nearest_neighbours_Å": {"Cu–Cu": 2.74, "Mg–Cu": 2.74, "Sr–Mg": 3.46}, "neighbours": {"Sr": "14 Mg at 3.46 to 3.59 Å and 6 Cu (2 at 3.78 and 4 at 3.85 Å)", "Mg1": "2 Cu at 2.74 Å, 8 Mg (4 at 3.00 and 4 at 3.09 Å) and 2 Sr at 3.59 Å [icosahedron]", "Mg2": "3 Cu (1 at 2.74, 1 at 2.81 and 1 at 2.83 Å), 7 Mg at 2.96 to 3.27 Å and 2 Sr at 3.51 and 3.54 Å [distorted icosahedron]", "Mg3": "3 Cu (1 at 2.79, 1 at 2.83 and 1 at 3.28 Å), 9 Mg at 2.96 to 3.36 Å and 1 Sr at 3.46 Å", "Cu1": "10 Mg (6 at 2.74 and 4 at 3.28 Å) and 2 Sr at 3.78 Å [distorted icosahedron]", "Cu2": "2 Cu at 2.74 Å, 8 Mg (2 at 2.79, 2 at 2.81 and 4 at 2.83 Å) and 2 Sr at 3.85 Å [icosahedron]"}, "lowest_mixture_of_other_formulas": [{"formula": "Mg2Cu", "space_group": "Fddd", "share_of_atoms": 0.692, "formation_energy_eV_per_atom": -0.095, "structure_is_from": "the Materials Project"}, {"formula": "Sr6Mg23", "space_group": "Fm-3m", "share_of_atoms": 0.203, "formation_energy_eV_per_atom": -0.082, "structure_is_from": "the Materials Project"}, {"formula": "SrMg2", "space_group": "P6_3/mmc", "share_of_atoms": 0.105, "formation_energy_eV_per_atom": -0.111, "structure_is_from": "the Materials Project"}], "energy_above_that_mixture_meV_per_atom": 58}, "notes_on_the_results": {"notes": ["No moments survive from a start with parallel spins."]}, "run_times": {"relaxation_and_ground_state": ["The learned potential PET-MAD, first guess at the structure, which DFT may not use (13 atoms): 13 s on 4 vCPUs (AMD EPYC).", "r²SCAN single point, 2 runs (13 atoms): 11 s (120 k-points, light settings) and 17 s (45 k-points, spin-polarised) on 4 vCPUs (AMD EPYC).", "r²SCAN single point, 2 runs (13 atoms): 12 s (120 k-points, spin-polarised, light settings) and 16 s (375 k-points) on 16 vCPUs (AMD EPYC).", "r²SCAN relaxation (13 atoms, 192 k-points, 6 steps): 22 s on 16 vCPUs (AMD EPYC).", "r²SCAN single point with band energies (13 atoms, 192 k-points, bands at 243 k-points): 13 s on 16 vCPUs (AMD EPYC).", "Together these used 20 vCPU-minutes."]}}